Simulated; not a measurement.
{"formula": "Sr2SeS", "space_group": "P4/mmm", "property": "Bader charges", "method": {"name": "r²SCAN+rVV10, with Bader's analysis of the density", "program": "our DFT code", "known_error": "In our tests on over 100 crystals, our DFT code's and VASP's mean charges of an element differed by 0.01 e in the median, and by about 0.3 e at most, in perchlorates, where our DFT code's match a calculation with all the electrons."}, "notes": ["A Bader charge is not an oxidation state: in a salt it's usually smaller, and in an alloy it also counts how the atoms share the space.", "Our own script averages the atoms' charges, and gives any maximum of the density on a bond between two like atoms of a non-metal or metalloid to those atoms.", "The remaining notes are on the crystal's structure and ground state.", "The gap in r²SCAN+rVV10 is typically 20 to 30% too narrow, by our tests."], "caution": "The crystal's structure or ground state is in some doubt; see the notes after the results.", "values": {"mean_charges_e": {"Sr": 1.51, "Se": -1.49, "S": -1.53}, "mean_basin_volumes_Å3": {"Sr": 19.2, "Se": 39.6, "S": 37.4}}, "structure": {"cell": {"a": 4.337, "c": 6.133}, "sites": [["Sr", "1a", 0, 0, 0], ["Sr", "1d", 0.5, 0.5, 0.5], ["Se", "1b", 0, 0, 0.5], ["S", "1c", 0.5, 0.5, 0]], "relaxed_in": "r²SCAN+rVV10", "starting_structure": "a calculated one from the Open Quantum Materials Database"}, "ground_state": {"method": "r²SCAN+rVV10", "program": "our DFT code", "energy_above_hull_meV_per_atom": 14, "magnetic_order": "none"}, "notes_on_the_results": {"notes": ["The remaining notes are on the crystal's structure and ground state.", "Another structure of this formula, one from the Materials Project in space group R-3m, lies 8 meV per atom below the crystal."]}, "run_times": {"this_property": ["Our DFT code, r²SCAN+rVV10 single point with Bader charges (4 atoms, 360 k-points): 8 s on 4 vCPUs (AMD EPYC)."]}}